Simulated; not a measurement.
{"property": "formation energy and charge levels of a defect in a 2D semiconductor or insulator", "host": "monolayer MoS₂ (2H)", "formula": "MoS2", "defect": "Ti on a site of Mo beside an adatom of H", "symbol": "Ti_Mo–H_ad", "series": ["Atoms on a site of Mo, beside an adatom of H, in monolayer MoS₂, with what is put in changing", "Monolayers with Ti on the site of a cation beside H as an adatom, with the host changing"], "method": "Plane-wave PAW DFT in our DFT code, on a free-standing monolayer that repeats only in its plane, with no symmetry and no vibrations. r²SCAN+rVV10 made 102 rough relaxations in a cell of 48 sites at one k-point, from different sites, remade bonds, random moves and net spins, and from the lowest neutral shapes among 120 relaxations in the learned potential PET-MAD and in another. r²SCAN+rVV10 relaxed the lowest few at each charge in the main cell of 108 sites at Γ, and HSE06, which has no dispersion here, relaxed the lowest few of those, and each charge's shape at the next. r²SCAN+rVV10 also tried HSE06's lowest. rev-vdW-DF2 relaxed only r²SCAN+rVV10's lowest, or failing that HSE06's. Each of these three functionals has its own lattice, which is held. Forces were brought under 0.025 eV/Å. The charges from −2 to +2 were tried. The screened hybrid is a single point on HSE06's structure. It is r²SCAN with a share of exact exchange that follows the sheet's calculated screening, from 6% at short range to 100% at long range. Spin–orbit coupling is only in the values that name it, which are single points with any moment along the normal. Each listed charge's lowest state in the main cell was tested by our DFT code's search for lower electronic states. A charged cell is corrected to a lone defect by our own form of the dielectric-slab correction (after Komsa and others, Phys. Rev. X 4, 031044), with r²SCAN+rVV10's static polarisabilities and the far atoms' potentials.", "lab_check_and_known_error": "This kind missed its lab check for levels, sites and ionisation energies, and passed it for the type of doping. The levels were measured by tunnelling in Mo and W dichalcogenides on substrates, while these sheets are free, and are themselves uncertain by 0.1 to 0.35 eV. With spin–orbit shifts added, HSE06's one-electron levels missed 21 measured depths by 0.30 eV on average (14% of the gap, against a mark of 10%), mostly by being shallower, and ordered 87% of clearly different pairs rightly. Its charge transition levels missed 12 by 0.29 eV (15%), the screened hybrid's by 0.27 (14%), and both ordered only 55% rightly. HSE06 had the measured type of doping in 24 of 26 cases, and the site, shape or spin in 10 of 14, some of them measured on thicker crystals, and two hosts' ionisation energies missed by 3% on average. Before doubtful measurements were set aside those were 25 of 29, 10 of 15 and, for three hosts, 6%. No formation energy was checked against a measurement. In r²SCAN+rVV10, and mostly in Mo and W dichalcogenides, a cell about twice as large moved formation energies and levels by 0.02 eV on average (under 1% of the mean energy or gap), though a shallow carrier's can move by 0.2. In that functional VASP repeated 49 formation energies to 0.02 eV on average (0.7% of their mean size), and 99 levels to under 0.01 eV (0.3% of the gap). In 59 cases from across this kind, a search with three times the starts found an HSE06 state that was over 0.1 eV lower (4% of a typical gap) at 10 of 195 charges, by up to 0.85 eV, though at none in a Mo or W dichalcogenide.", "definitions": "A defect counts as named while its guests stay near their sites and no other atom leaves its own by most of a bond. Other defects of the same atoms, such as swaps, weren't searched in full. Charge transition levels are thermodynamic, between the lowest shapes and spins found at each charge, and include the weakly screened energy of charging a sheet in vacuum. Of the band gaps, only the screened hybrid's and G₀W₀'s have that energy too, so a level just beyond another method's edge (a negative depth) can be inside a free sheet's gap. The screened hybrid's depths can be a few tenths of an eV too large, as its gap is mostly wider than G₀W₀'s and lacks spin–orbit coupling. A substrate or a dielectric would narrow the gap, and make donors and acceptors shallower. A carrier spreads over the cell if its mean weight on the outer half of the atoms is over 60% of that on all. A charge that is only such a carrier isn't counted, and a method that doesn't hold a charge has no value for its levels. A defect that is positive at mid-gap acts as a donor, and one that is negative as an acceptor, while a neutral one may still be a deep trap. There two charges are given where a level lies within 0.1 eV, and a neutral defect's spread carrier counts as given up. The screening length is 2π times the in-plane polarisability. One-electron levels are Kohn–Sham eigenvalues above that method's valence band, aligned by the far atoms with no charge correction. They're among the ten bands on either side of the last filled one, less those that spread over the cell. Without spin or spin–orbit coupling each holds two electrons. HSE06's solid reservoirs have r²SCAN+rVV10's cells, which are scaled to its own minimum unless they hold layers, chains or molecules. In a limit that is rich in one of the host's elements, the monolayer sets the other's, and no further compound is considered. A method in which the monolayer is unstable against its elements has no such limits. Heights count from the bent sheet, and nearest atoms are in Å from the defect's middle, with z along the normal. Moments are Hirshfeld's. A small v is a vacancy.", "notes": ["In HSE06 and r²SCAN+rVV10 neutral Ti_Mo–H_ad is metastable, since the same atoms are lower as another defect, which is described at the end. No barrier between them was calculated, and no other neutral value is of that form.", "Ti_Mo–H_ad(+1) has another spin within 0.05 eV in HSE06, so its spin is undecided.", "In HSE06 the level to the charge +2 lies well inside the valence band, and isn't listed.", "In r²SCAN+rVV10 the level to the charge -2 lies well inside the conduction band, and isn't listed.", "In HSE06 the charge +1 is stable over less than 0.15 eV, which is within the method's error."], "host_values": {"lattice_constants_Å": {"HSE06": [3.15], "r²SCAN+rVV10": [3.172], "rev-vdW-DF2": [3.17]}, "bonds_in_HSE06_Å": {"Mo–S": [2.39]}, "band_gap_eV": {"HSE06": 2.22, "screened hybrid": 2.75, "r²SCAN+rVV10": 1.77, "rev-vdW-DF2": 1.73, "r²SCAN+rVV10 with spin–orbit coupling": 1.73, "G₀W₀ from r²SCAN, on HSE06's structure": 2.49}, "valence_band_from_the_vacuum_eV": {"HSE06": -6.38, "screened hybrid": -6.66, "r²SCAN+rVV10": -6.16, "rev-vdW-DF2": -6.16, "r²SCAN+rVV10 with spin–orbit coupling": -6.12}, "static_screening_length_in_r²SCAN+rVV10_Å": 42.2, "formation_energy_eV_per_formula_unit": {"HSE06": -2.92, "r²SCAN+rVV10": -2.78, "rev-vdW-DF2": -2.68}}, "formation_energy_when_neutral_eV": {"caution": "Some of these results are doubtful; see the notes after them.", "from hcp Ti, H₂ gas and bcc Mo": {"HSE06": 0.02, "r²SCAN+rVV10": -0.11, "rev-vdW-DF2": 0.12}, "on the two limits": "They are lower bounds, since a guest's own compounds with the host's elements may form first, which can raise them by several eV.", "Mo-rich, with Ti from hcp Ti and H from H₂ gas": {"HSE06": 0.02, "r²SCAN+rVV10": -0.11, "rev-vdW-DF2": 0.12}, "S-rich, with Ti from hcp Ti and H from H₂ gas": {"HSE06": -2.9, "r²SCAN+rVV10": -2.89, "rev-vdW-DF2": -2.56}, "notes_on_the_results": {"caution": ["At the charge 0 the same atoms were 0.1 eV lower as another defect, in HSE06, which isn't counted."]}}, "energy_to_part_it_into_its_two_neutral_defects_eV": {"HSE06": 1.57, "r²SCAN+rVV10": 1.47, "rev-vdW-DF2": 1.48}, "charge_with_the_Fermi_level_at_mid_gap": {"HSE06": "-1", "screened hybrid": "-1", "r²SCAN+rVV10": "-1", "rev-vdW-DF2": "-1"}, "charges_stable_within_the_gap": {"HSE06": [1, 0, -1], "screened hybrid": [1, 0, -1]}, "charge_transition_levels": [{"transition": "(+1/0)", "caution": "Some of these results are doubtful; see the notes after them.", "from_the_vacuum_eV": {"HSE06": -6.38, "screened hybrid": -6.37, "r²SCAN+rVV10": -6.33, "rev-vdW-DF2": -6.35, "r²SCAN+rVV10 with spin–orbit coupling": -6.31}, "above_the_valence_band_eV": {"HSE06": 0.0, "screened hybrid": 0.29, "r²SCAN+rVV10": -0.17, "rev-vdW-DF2": -0.19, "r²SCAN+rVV10 with spin–orbit coupling": -0.19}, "below_the_conduction_band_eV": {"HSE06": 2.22, "screened hybrid": 2.46, "r²SCAN+rVV10": 1.94, "rev-vdW-DF2": 1.92, "r²SCAN+rVV10 with spin–orbit coupling": 1.92}, "notes_on_the_results": {"caution": ["At the charge 0 the same atoms were 0.1 eV lower as another defect, in HSE06, which isn't counted."]}}, {"transition": "(0/-1)", "caution": "Some of these results are doubtful; see the notes after them.", "from_the_vacuum_eV": {"HSE06": -5.47, "screened hybrid": -5.46, "r²SCAN+rVV10": -5.42, "rev-vdW-DF2": -5.48, "r²SCAN+rVV10 with spin–orbit coupling": -5.42}, "above_the_valence_band_eV": {"HSE06": 0.91, "screened hybrid": 1.2, "r²SCAN+rVV10": 0.74, "rev-vdW-DF2": 0.68, "r²SCAN+rVV10 with spin–orbit coupling": 0.71}, "below_the_conduction_band_eV": {"HSE06": 1.32, "screened hybrid": 1.56, "r²SCAN+rVV10": 1.03, "rev-vdW-DF2": 1.05, "r²SCAN+rVV10 with spin–orbit coupling": 1.02}, "notes_on_the_results": {"caution": ["At the charge 0 the same atoms were 0.1 eV lower as another defect, in HSE06, which isn't counted."]}}], "agreement_of_the_methods": "HSE06, r²SCAN+rVV10 and rev-vdW-DF2 all put the formation energy from the elements within 0.15 eV of zero. HSE06, screened hybrid, r²SCAN+rVV10 and rev-vdW-DF2 agree on its charge at mid-gap. From the vacuum, the 4 functionals' (+1/0) levels span 0.05 eV, or 2% of HSE06's gap. From the vacuum, the 4 functionals' (0/-1) levels span 0.06 eV, or 3% of HSE06's gap.", "states": [{"charge": 1, "method": "HSE06", "net_spin_μB": 2, "structure": "One Ti lies 0.13 Å sideways from a site of Mo, with 6 S at 2.38 (×4), 2.42 and 2.44 Å and 6 Mo at 3.07 (×2), 3.20 (×2) and 3.37 (×2) Å. One H lies 1.23 Å beyond the sheet's outer plane of atoms, in line with a site of S along the normal, with 1 S at 1.35 Å. The Ti and the H are 3.50 Å apart.", "largest_moments_μB": ["Mo 0.33", "Mo 0.33", "Mo 0.26", "Mo 0.26", "Ti 0.24", "S 0.07"], "Bader_charges_e": ["Ti +1.70", "H +0.09"], "one_electron_levels_in_the_gap_eV": {"HSE06": ["1.98: up, empty, 76% on Mo, 22% on S", "2.19: up, empty, 66% on Mo, 25% on S, 8% on Ti", "0.57: down, empty, 59% on Mo, 31% on S, 10% on Ti", "0.71: down, empty, 51% on Mo, 36% on S, 12% on Ti"], "r²SCAN+rVV10 with spin–orbit coupling": ["0.18: empty", "0.28: empty"]}, "charge_correction_eV": 0.8, "nearest_atoms": ["Ti 0.92 0.53 0.01", "H -0.92 -0.53 2.79", "S -0.78 -0.45 1.45", "S -0.77 -0.44 -1.42", "S 0.81 2.34 -1.54", "S 2.43 -0.46 -1.54", "S 0.81 2.35 1.55", "S 2.44 -0.46 1.55", "Mo 3.99 0.49 0.00", "Mo 2.41 3.22 0.00", "Mo -0.77 3.26 0.00", "Mo 2.44 -2.29 0.00", "Mo -2.45 0.48 0.02", "Mo -0.81 -2.35 0.02", "S -2.38 -3.21 1.58", "S -3.97 -0.45 1.58", "S 0.83 -3.19 1.55", "S -2.35 2.32 1.55"], "next_states_found": [{"higher_by_eV": {"HSE06": 0.02}, "net_spin_μB": 0, "structure": "One Ti lies 0.13 Å sideways from a site of Mo, with 6 S at 2.38 (×4), 2.42 and 2.44 Å and 6 Mo at 3.08 (×2), 3.21 (×2) and 3.37 (×2) Å. One H lies 1.22 Å beyond the sheet's outer plane of atoms, in line with a site of S along the normal, with 1 S at 1.35 Å. The Ti and the H are 3.50 Å apart. Its moments are opposed (a broken-symmetry state), so this isn't a true gap between multiplets."}]}, {"charge": 0, "method": "HSE06", "net_spin_μB": 1, "structure": "One Ti lies on a site of Mo, with 6 S at 2.37 and 2.39 (×5) Å and 6 Mo at 3.18 (×4) and 3.26 (×2) Å. One H lies 1.24 Å beyond the sheet's outer plane of atoms, in line with a site of S along the normal, with 1 S at 1.35 Å. The Ti and the H are 3.51 Å apart.", "largest_moments_μB": ["Mo 0.30", "Mo 0.29", "Ti 0.17"], "Bader_charges_e": ["Ti +1.70", "H +0.08"], "one_electron_levels_in_the_gap_eV": {"HSE06": ["0.10: up, filled, 56% on Mo, 34% on S, 10% on Ti", "0.13 (×2): down, filled, 64% on Mo, 29% on S, 6% on Ti", "0.82: down, empty, 52% on Mo, 34% on S, 14% on Ti"], "r²SCAN+rVV10 with spin–orbit coupling": ["0.03: filled", "0.09: filled", "0.14: filled", "0.35: empty"]}, "nearest_atoms": ["Ti 0.91 0.52 -0.01", "H -0.91 -0.52 2.80", "S -0.72 -0.42 1.47", "S -0.72 -0.41 -1.47", "S 2.49 -0.42 -1.54", "S 0.88 2.36 -1.54", "S 2.49 -0.42 1.53", "S 0.88 2.37 1.53", "Mo 4.08 0.47 0.00", "Mo 2.45 3.30 0.00", "Mo 2.45 -2.25 0.01", "Mo -0.73 3.25 0.00", "Mo -2.35 0.53 0.02", "Mo -0.72 -2.30 0.02", "S -2.30 -3.17 1.57", "S -3.89 -0.41 1.57", "S -2.30 2.35 1.56", "S 0.89 -3.16 1.56"], "next_states_found": [{"higher_by_eV": {"HSE06": 0.17}, "net_spin_μB": 1, "structure": "One Ti lies on a site of Mo, with 1 H at 2.02 Å, 6 S at 2.34, 2.40 (×2), 2.43 (×2) and 2.62 Å and 6 Mo at 3.15 (×2), 3.18 (×2) and 3.23 (×2) Å. One H lies 1.91 Å along the normal and 0.63 Å sideways from a site of Mo, with 1 S at 1.40 Å and 1 Ti at 2.02 Å. The Ti and the H are 2.02 Å apart."}]}, {"charge": -1, "method": "HSE06", "net_spin_μB": 0, "structure": "One Ti lies 0.09 Å sideways from a site of Mo, with 6 S at 2.39 (×5) and 2.41 Å and 6 Mo at 3.11 (×2), 3.18 (×2) and 3.29 (×2) Å. One H lies 1.21 Å beyond the sheet's outer plane of atoms, in line with a site of S along the normal, with 1 S at 1.35 Å. The Ti and the H are 3.52 Å apart.", "Bader_charges_e": ["Ti +1.68", "H +0.05"], "one_electron_levels_in_the_gap_eV": {"HSE06": ["0.19: filled, 66% on Mo, 27% on S, 7% on Ti", "0.27: filled, 62% on Mo, 31% on S, 7% on Ti", "0.33: filled, 49% on Mo, 37% on S, 13% on Ti"], "r²SCAN+rVV10 with spin–orbit coupling": ["0.12 (×2): filled", "0.25 (×2): filled", "0.34 (×2): filled"]}, "charge_correction_eV": 0.72, "nearest_atoms": ["Ti 0.94 0.54 0.00", "H -0.94 -0.54 2.77", "S -0.71 -0.41 1.45", "S -0.71 -0.41 -1.48", "S 2.46 -0.42 -1.54", "S 0.87 2.34 -1.54", "S 0.87 2.35 1.56", "S 2.47 -0.42 1.56", "Mo 4.04 0.49 0.00", "Mo 2.45 3.25 0.00", "Mo -0.73 3.25 0.01", "Mo 2.45 -2.25 0.01", "S -2.31 -3.16 1.56", "S -3.90 -0.42 1.56", "Mo -2.36 0.52 0.01", "Mo -0.73 -2.30 0.01", "S 0.88 -3.16 1.56", "S -2.30 2.34 1.56"], "next_states_found": [{"higher_by_eV": {"HSE06": 0.14}, "net_spin_μB": 0, "structure": "One Ti lies on a site of Mo, with 1 H at 1.97 Å, 6 S at 2.38 (×3), 2.42 (×2) and 2.62 Å and 6 Mo at 3.17 (×4) and 3.20 (×2) Å. One H lies 1.86 Å along the normal and 0.58 Å sideways from a site of Mo, with 1 S at 1.42 Å and 1 Ti at 1.97 Å. The Ti and the H are 1.97 Å apart."}]}], "lowest_neutral_shapes_of_the_search": [{"method": "r²SCAN+rVV10, roughly, in the small cell", "above_the_lowest_eV": 0.0, "net_spin_μB": 1, "structure": "One Ti lies 0.10 Å sideways from a site of Mo, with 6 S at 2.38 (×2), 2.41 (×2) and 2.44 (×2) Å and 6 Mo at 3.10, 3.13, 3.17, 3.24, 3.32 and 3.35 Å. One H lies 1.23 Å beyond the sheet's outer plane of atoms, in line with a site of S along the normal, with 1 S at 1.35 Å. The Ti and the H are 3.51 Å apart."}, {"method": "r²SCAN+rVV10, roughly, in the small cell", "above_the_lowest_eV": 0.18, "net_spin_μB": 1, "structure": "One Ti lies on a site of Mo, with 1 H at 2.03 Å, 6 S at 2.35, 2.40, 2.42, 2.45 (×2) and 2.63 Å and 6 Mo at 3.17 (×2), 3.20 (×2) and 3.25 (×2) Å. One H lies 1.91 Å along the normal and 0.63 Å sideways from a site of Mo, with 1 S at 1.40 Å and 1 Ti at 2.03 Å. The Ti and the H are 2.03 Å apart."}, {"method": "r²SCAN+rVV10, roughly, in the small cell", "above_the_lowest_eV": 0.45, "net_spin_μB": 1, "structure": "One Ti lies on a site of Mo, with 6 S at 2.39 (×3), 2.42 (×2) and 2.48 Å and 6 Mo at 3.15, 3.17 (×2), 3.21, 3.23 and 3.26 Å. One H lies 0.43 Å beyond the sheet's outer plane of atoms, with 1 S at 1.40 Å and 1 Mo at 2.11 Å. The Ti and the H are 3.50 Å apart."}, {"method": "r²SCAN+rVV10, roughly, in the small cell", "above_the_lowest_eV": 0.62, "net_spin_μB": 1, "structure": "One Ti lies on a site of Mo, with 6 S at 2.39 (×2) and 2.42 (×4) Å and 6 Mo at 3.17 (×2), 3.20 (×2) and 3.23 (×2) Å. One H lies 0.30 Å beyond the sheet's outer plane of atoms, with 1 S at 1.45 Å and 1 Mo at 1.92 Å. The Ti and the H are 3.63 Å apart."}], "the_same_neutral_atoms_as_another_defect": {"lower_by_eV": {"HSE06": 0.08, "r²SCAN+rVV10": 0.14}, "method": "HSE06", "net_spin_μB": 1, "structure": "One Ti lies on a site of Mo, with 1 H at 1.88 Å, 6 S at 2.41 (×4) and 2.44 (×2) Å and 6 Mo at 3.16 (×3), 3.21 (×2) and 3.24 Å. One H lies in the sheet's middle plane, in a hollow, with 2 Mo at 1.81 Å and 1 Ti at 1.88 Å. The Ti and the H are 1.89 Å apart."}, "run_times": ["r²SCAN+rVV10 single point in our DFT code (48 atoms): 16 s on 4 vCPUs (AMD EPYC).", "r²SCAN+rVV10 rough relaxations of the search, up to eight in turn, in our DFT code, 17 runs (49 atoms): 71 to 1,752 s each on 4 vCPUs (AMD EPYC, Intel Xeon).", "relaxations with a learned potential, and not DFT (49 atoms): 12 s on one shared H100.", "relaxations with the learned potential PET-MAD, and not DFT (49 atoms): 141 s on 16 vCPUs (AMD EPYC).", "r²SCAN+rVV10 single point in our DFT code, 6 runs (108 to 109 atoms): 28 to 143 s each on 16 vCPUs (AMD EPYC, Intel Xeon).", "r²SCAN+rVV10 relaxation in our DFT code, 14 runs (109 atoms): 59 to 283 s each on 16 vCPUs (AMD EPYC, Intel Xeon).", "HSE06 single point in our DFT code (108 atoms): 13 s on one H200.", "HSE06 relaxation in our DFT code, 8 runs (109 atoms): 11 to 21 s each on one H200.", "HSE06 relaxation in our DFT code (109 atoms): 41 s on one H100.", "r²SCAN+rVV10 search for a lower electronic state in our DFT code, 5 runs (109 atoms): 203 to 629 s each on 16 vCPUs (AMD EPYC, Intel Xeon).", "HSE06 search for a lower electronic state in our DFT code, 4 runs (109 atoms): 36 to 45 s each on one H200.", "HSE06 search for a lower electronic state in our DFT code (109 atoms): 74 s on one H100.", "screened hybrid single point in our DFT code (108 atoms): 24 s on one H200.", "screened hybrid single point with a search for a lower electronic state in our DFT code (109 atoms): 213 s on one H100.", "rev-vdW-DF2 single point in our DFT code (108 atoms): 30 s on 16 vCPUs (AMD EPYC).", "rev-vdW-DF2 relaxation with a search for a lower electronic state in our DFT code, 4 runs (109 atoms): 67 to 350 s each on 16 vCPUs (AMD EPYC, Intel Xeon).", "r²SCAN+rVV10 spin–orbit single point in our DFT code (108 atoms): 11 s on one H200.", "r²SCAN+rVV10 spin–orbit single point with a search for a lower electronic state in our DFT code (109 atoms): 1,370 s on 32 vCPUs (AMD EPYC).", "screened hybrid single point with a search for a lower electronic state in our DFT code, 3 runs (109 atoms): 37 to 99 s each on one H200.", "r²SCAN+rVV10 spin–orbit single point with a search for a lower electronic state in our DFT code, 3 runs (109 atoms): 17 to 77 s each on one H200."]}